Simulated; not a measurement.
{"formula": "CaCu3Zn2", "space_group": "P6/mmm", "property": "optical response and colour of a metal", "method": {"name": "r²SCAN", "program": "dft", "known_error": "In our tests on 21 metals, its reflectance near 633 nm missed the measured one by 4 percentage points in the median, but by 19 to 28 in copper, TiN and AuAl₂, and in an earlier test by 38 in VN."}, "notes": ["The spectrum is that of independent particles, without local fields or spin–orbit coupling. The free electrons' damping isn't calculated, but taken as 0.1 eV. The transitions between bands are smeared by 0.1 eV, and their lifetimes, which would smooth peaks and dips, are left out.", "A reflectance is a flat surface's at normal incidence, and the colour is that of its mirror reflection in daylight. They and ε are means over polarisations. The film is free-standing and has that mean ε, and the sunlight is AM1.5G. The sphere is far smaller than the wavelength, and a value for a range is a mean over photon energy.", "r²SCAN puts the filled d bands of Cu too high, so any transitions from them begin too low, in a true metal by some tenths of an eV.", "The lowest plasmon is taken as the first energy at which ε₁ rises through zero with an ε₂ under 2, or under 5 if that zero is sharp. The strongest peak of energy loss can lie far higher. Over 8 eV ε₁ often grazes zero, so the plasmon can be many eV wide, and another zero could have counted. Its energy hasn't been tested against measurement."], "structure": {"cell": {"a": 5.181, "c": 4.029}, "sites": [["Ca", "1a", 0, 0, 0], ["Cu", "3g", 0.5, 0, 0.5], ["Zn", "2c", "1/3", "2/3", 0]], "relaxed_in": "r²SCAN", "starting_structure": "a calculated one from the Alexandria database"}, "values": {"unscreened_plasma_energy_of_free_electrons_eV": 7.0, "least_unscreened_plasma_energy_over_polarisations_eV": 5.97, "polarisation_of_plasmon_and_onset": "along c", "lowest_plasmon_eV": 11.67, "interband_onset_eV": null, "reflectance_percent": {"450 nm": 60, "550 nm": 73, "633 nm": 82, "650 nm": 82}, "permittivity_at_633_nm": {"ε1": -15, "ε2": 6.2}, "interband_ε2": {"0.5 eV": 32, "0.75 eV": 61, "1 eV": 33, "1.25 eV": 18, "1.5 eV": 11, "2 eV": 5.3, "3 eV": 4.9, "5 eV": 4.7}, "plasmonic_quality_−ε1/ε2_at_633_nm": 2.4, "colour_CIELAB": {"L*": 88, "a*": 3, "b*": 12, "C*": 12}, "sunlight_absorbed_by_an_opaque_piece_percent": 22, "daylight_through_a_10_nm_film_percent": 48, "width_of_hyperbolic_range_eV": 0.0, "absorption_of_a_small_sphere_in_water_um2_per_um3": {"400 to 700 nm": 30, "700 to 1350 nm": 2.3}, "mean_interband_ε2_from_800_to_2500_nm": 34}, "ground_state": {"method": "r²SCAN", "program": "dft", "energy_above_hull_meV_per_atom": 0, "magnetic_order": "none"}, "notes_on_the_results": {"notes": ["The free electrons' plasma energy is 7.00 eV (6.0 across c and 8.7 along c). The plasmon is given for light polarised along c, where the crystal conducts best. That polarisation's ε₁ first rises through zero at 8.13 eV, but with an ε₂ of 2.0 that is too damped to count as a plasmon. With such a loss a zero counts only if its width is under a fifth of its energy, and this one's width is 2.22 eV. The lowest zero that is sharp, or has little loss, is the plasmon at 11.67 eV.", "Up to 8 eV, the mean ε₂ of the transitions between bands has local peaks of 62 at 0.7 eV and 7.5 at 3.6 eV. For light polarised along c, the ε₂ of the transitions between bands is already over 1 at 0.3 eV, the lowest energy that is looked at, so no onset is given. A clear window, in which it stays under 1 just above the plasmon, is looked for only where the plasmon lies under 5 eV.", "At 633 nm, by axis, ε is −12 + 7.2i across c and −21 + 4.1i along c. Depending on the polarisation, it reflects 76% across c and 92% along c, a contrast of 16 points.", "Between 0.5 and 5 eV, a small sphere of it in water absorbs with its most prominent peak at 3.27 eV, where its cross-section for each volume is 65 μm² per μm³ and ε is −3.5 + 3.2i for the polarisation that absorbs most. By 5 eV that cross-section has risen further, to 102. The sphere's plasmon needs ε₁ near −3.5 and a small ε₂.", "From 3.31 eV to 3.52 eV, ε₁ is negative for one polarisation and positive for another. But to count as hyperbolic it has to be larger in size than ε₂ in both, and no such range is 0.05 eV wide. Within that stretch it comes nearest at 3.40 eV, where ε is 0.84 + 7.6i across c and −2.3 + 3.7i along c."]}, "run_times": {"this_property": ["r²SCAN single point with independent-particle optics (6 atoms, 891 k-points, 81 bands, k·p interpolation between the k-points): 50 s on 4 vCPUs (AMD EPYC)."]}}